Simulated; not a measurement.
{"formula": "ZnCoO3", "space_group": "C2/c", "property": "Bader charges", "method": {"name": "r²SCAN+U (U = 2.3 eV on Co), with Bader's analysis of the density", "program": "our DFT code", "known_error": "In our tests on over 100 crystals, our DFT code's and VASP's mean charges of an element differed by 0.01 e in the median, and by about 0.3 e at most, in perchlorates, where our DFT code's match a calculation with all the electrons."}, "notes": ["Sites are numbered by element in the order of the structure's list, and are given only where an element's atoms differ by 0.05 e or more.", "A Bader charge is not an oxidation state: in a salt it's usually smaller, and in an alloy it also counts how the atoms share the space.", "Our own script averages the atoms' charges, and gives any maximum of the density on a bond between two like atoms of a non-metal or metalloid to those atoms.", "The remaining notes are on the crystal's structure and ground state.", "In our tests on oxides, the gap in r²SCAN with a U missed measured ones by 0.5 eV on average, and was about as often too wide as too narrow.", "r²SCAN+U can choose the wrong magnetic order, or give one to a crystal that really has none."], "structure": {"cell": {"a": 9.436, "b": 8.481, "c": 5.037, "beta": 97.37}, "sites": [["Zn", "8f", 0.1846, 0.0947, 0.3048], ["Co", "4e", 0, 0.411, 0.25], ["Co", "4e", 0, 0.7542, 0.25], ["O", "8f", 0.1018, 0.418, 0.6086], ["O", "8f", 0.1023, 0.2671, 0.0946], ["O", "8f", 0.1272, 0.1075, 0.6535]], "relaxed_in": "r²SCAN+U (U = 2.3 eV on Co)", "starting_structure": "a calculated one from the Materials Project"}, "values": {"mean_charges_e": {"Zn": 1.36, "Co": 1.68, "O": -1.02}, "charges_of_unlike_sites_e": {"O1": -1.01, "O2": -0.96, "O3": -1.07}, "mean_basin_volumes_Å3": {"Zn": 10.0, "Co": 6.7, "O": 11.1}}, "ground_state": {"method": "r²SCAN+U", "program": "our DFT code", "energy_above_hull_meV_per_atom": 164, "magnetic_order": "antiferromagnetic"}, "notes_on_the_results": {"notes": ["The remaining notes are on the crystal's structure and ground state.", "Another structure of this formula, one from the Materials Project in space group P-1, lies 22 meV per atom below the crystal."]}, "run_times": {"this_property": ["Our DFT code, r²SCAN+U single point with Bader charges (20 atoms, 192 k-points, spin-polarised): 85 s on 16 vCPUs (AMD EPYC)."]}}